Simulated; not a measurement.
{"formula": "In2Te2Se", "space_group": "Cc", "property": "point defect", "of": {"defect": "Se on In's site", "site": ["In", "4a", 0.046, 0.2575, 0.5094]}, "method": {"name": "HSE06 supercell at one k-point, with the atoms held where r²SCAN+rVV10 left them after a search in PBEsol, and corrected for its size", "program": "VASP 6.6.1, with our DFT code for the band gap and the permittivities, and pydefect 0.10.1 for the correction", "known_error": "This sort of defect wasn't checked systematically, but donors' levels deeper than 0.1 eV were 0.3 eV from measured ones on average, and anion vacancies' 0.5 eV; it binds localised holes less deeply than our study in r²SCAN, by up to 2 eV in the widest gaps."}, "notes": ["Charges from +3 to −1 were calculated, in a supercell of 50 atoms whose images lie 12.2 Å apart. There, at one mean-value k-point, away from Γ, VASP relaxed 20 defect structures with PBEsol, and then, with r²SCAN+rVV10, the best at each charge that the defect held. A relaxation stops, often at its first step in the second functional, once it is predicted to gain under 4 meV more in the first or 8 meV in the second, and that gain is counted. One that runs out of steps may have up to 50 meV left. The size correction (after Kumagai and Oba) uses a static permittivity of 10.8 to 15.1 by axis. Of two sites it is on the one that is lowest at a charge of +3, by 0.32 eV in PBEsol. Its other charges were started only there, and on another site its levels may differ.", "Only the nearest neighbours are listed, so longer bonds may be left out.", "The remaining notes are on the crystal's structure and ground state.", "The gap in r²SCAN+rVV10 is typically 20 to 30% too narrow, by our tests.", "With spin–orbit coupling a gap in r²SCAN+rVV10 is usually too narrow, so it needn't be nearer the real one than the gap without."], "caution": "Some of these results are doubtful; see the notes after them.", "structure": {"cell": {"a": 7.445, "b": 12.829, "c": 7.536, "beta": 109.44}, "sites": [["In", "4a", 0, 0.0895, 0], ["In", "4a", 0.046, 0.2575, 0.5094], ["Te", "4a", 0.1494, 0.2773, 0.9034], ["Te", "4a", 0.1939, 0.076, 0.3937], ["Se", "4a", 0.1397, 0.4185, 0.3629]], "relaxed_in": "r²SCAN+rVV10", "starting_structure": "a calculated one, made by putting other elements into a structure from the Materials Project or the Crystallography Open Database and relaxing it with the learned potential PET-OMat"}, "values": {"host_band_gap_eV": 1.69, "stable_charges": [2, 1, 0, -1], "transition_levels": [{"charges": "+2/+1", "above_valence_band_eV": 0.17, "below_conduction_band_eV": 1.52}, {"charges": "+1/0", "above_valence_band_eV": 0.45, "below_conduction_band_eV": 1.24}, {"charges": "0/-1", "above_valence_band_eV": 0.66, "below_conduction_band_eV": 1.03}]}, "ground_state": {"method": "r²SCAN+rVV10", "program": "our DFT code", "energy_above_hull_meV_per_atom": 11, "magnetic_order": "none"}, "notes_on_the_results": {"notes": ["VASP then ran HSE06 on five of the defect's structures and on the perfect cell, with the atoms held. Those are the states that were stable in r²SCAN or might become so, and the hybrid hasn't tested any other charge. The valence-band top is the perfect cell's highest level, moved by r²SCAN's step from its k-point to the true top, and the gap of 1.7 eV is HSE06's by our DFT code. These values leave out spin–orbit coupling, which narrows the ground state's gap by 0.17 eV.", "As the Fermi level rises through the gap, the defect's charge goes from +2 to +1, then 0, then −1. (+2/+1) lies 0.17 eV above the valence-band top and 1.52 eV below the conduction-band bottom. (+1/0) lies 0.45 eV above the valence-band top and 1.24 eV below the conduction-band bottom. (0/−1) lies 0.66 eV above the valence-band top and 1.03 eV below the conduction-band bottom.", "Counting from the valence-band top, the study from r²SCAN+rVV10's energies, in the same gap, has (+2/+1) at 0.01 eV; (+1/0) unsettled at 0.44 eV; (0/−1) at 0.71 eV. That study's energy at a charge of 0 isn't plain r²SCAN's, whose self-interaction tends to spread a carrier. The trapped hole's energy is taken from its orbital, as calculated in the same structure without that carrier.", "At a charge of +2, with one unpaired electron and 43% of the atoms' spin on one Te, it has 1 Se at 2.35 Å and 2 Te at 2.76 to 2.98 Å, where In had 1 Se at 2.55 Å and 3 Te at 2.83 Å (of which 1 Te is now 3.20 Å away), and one Se atom has moved 0.7 Å towards the defect's site, and one Se and one Te have formed a bond of 2.78 Å. At a charge of +1, it has 1 Se at 2.40 Å and 3 Te at 2.90 to 2.97 Å, where In had 1 Se at 2.55 Å and 3 Te at 2.83 Å. At a charge of 0, with one unpaired electron and 80% of the atoms' spin on one Te and one Se, it has 1 Se at 2.39 Å and 1 Te at 2.73 Å, where In had 1 Se at 2.55 Å and 3 Te at 2.83 Å (of which 2 Te are now 3.11 to 3.31 Å away), and lies 0.6 Å off the site. At a charge of −1, it has 1 Se at 2.39 Å and 1 Te at 2.72 Å, where In had 1 Se at 2.55 Å and 3 Te at 2.83 Å (of which 2 Te are now 3.12 to 3.72 Å away), and lies 0.9 Å off the site.", "With self-interaction taken out, the study in r²SCAN traps a hole 0.71 eV from the valence-band top, at a charge of 0. Methods can differ by half an eV or more on such a carrier, even on one structure.", "That near the valence-band top, and at so high a charge, (+2/+1) may not lie in the gap at all, given the error of the correction for the cell's size.", "The charge 0 is stable by only 0.11 eV, which is within this method's error, so it may not be stable at all."]}, "run_times": {"this_property": ["Our DFT code, r²SCAN single point, 2 runs (10 atoms): 18 s (3×3×3 k-mesh) and 29 s (5×5×5 k-mesh) on 4 vCPUs.", "Our DFT code, r²SCAN single point with band energies, 3 runs (10 atoms): from 8 s (3×3×3 k-mesh, bands at 5 k-points) to 52 s (3×3×3 k-mesh, bands at 76 k-points) on 4 vCPUs, summing to 79 s.", "Our DFT code, HSE06 single point with band energies (10 atoms, 60 k-points, bands at 3 k-points): 2.7 min on 32 vCPUs (Intel Xeon).", "Our DFT code, r²SCAN DFPT Γ-point phonons, permittivity and Born charges with their ground state (10 atoms, 84 k-points, 135-point k-mesh for the density and further k-points of its own for the field's response): 7.0 min on 4 vCPUs (AMD EPYC).", "pydefect, finite-size charge corrections, 30 runs: 2 to 3 s each on 4 vCPUs, summing to 76 s.", "Its runs, timed or not, include those on the perfect crystal, and the semilocal search for the defect's structures."]}}